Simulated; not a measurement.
{"material": "amorphous Ta₇₆La₁₆Ti₈ oxide", "family": "optical oxide films and glasses", "design": {"base": "Ta", "second": "La", "second_percent": 16, "third": "Ti", "third_percent": 8, "fourth": null, "fourth_percent": 0}, "nominal_atomic_percent": {"La": 4.85, "O": 69.7, "Ta": 23.03, "Ti": 2.42}, "method": "One cell of this glass, which learned potentials quenched from the melt and DFT then relaxed. One cell's values scatter about the glass's. Springs kept the hot anions from pairing. So fast a quench leaves more disorder than a real glass has, and the composition may really crystallise or unmix. VASP then calculated the cells in r²SCAN+rVV10 at one k-point, without spin. A cell counts as relaxed if no force is over 0.15 eV/Å. A learned potential proposes how the ions follow a strain or a field, and directions in which it slides are pinned. That can leave one cell's modulus a fifth too high. The moduli are Voigt's averages, an upper bound. Neighbours are counted within 1.32 times the cation's usual distance to its three nearest anions, and their means are over the cations. The mean bond length averages each kind of bond's median. The formation energy is from the elements' crystals and molecules, whose runs had their own cutoff and k-meshes, with no correction. The electrons' responses are plain r²SCAN's. The spectrum is of independent electrons on a finer mesh, with the empty bands raised by HSE06's shift. Tauc's line is fitted where α is 30,000 to 200,000 per cm, and no gap is given where it ends well below the cells' lowest transitions. The index is at 633 nm, from ε∞ in a finite field, with that spectrum's dispersion.", "check_against_measurements": {"summary": "Against measurements on dense films and bulk glasses of oxides and oxynitrides, this method's mean error, and its root-mean-square error in a change, were: density 1% low and 5% (45 cases); Young's modulus 18% low and 21% (29 cases); index 1% high and 3% (34 cases); dielectric constant κ 3% low and 37% (76 cases); Tauc gap 13% low and 23% (31 cases, and 1 with no value). Over amorphous materials of all sorts, they were 1% high and 2% for 50 bond lengths, and 1% high and 13% for 53 coordination numbers. No formation energy or thermal conductivity was compared.", "properties": {"density": {"bar": "met", "least_change_taken_as_resolved": "12%"}, "Young's modulus": {"bar": "missed, with an error in a change of 21% (23% among films), against a bar of 11% and 64% for predicting no change", "least_change_taken_as_resolved": "26%"}, "refractive index": {"bar": "missed, with an error in a change of 4.1% among films, against a bar of 3.5% and 19% for predicting no change", "least_change_taken_as_resolved": "7%"}, "dielectric constant κ": {"bar": "missed, with an error in a change of 37% (45% among films), against a bar of 15% and 90% for predicting no change", "least_change_taken_as_resolved": "57%"}, "Tauc gap": {"bar": "missed, with an error in a change of 23%, against a bar of 9% and 39% for predicting no change", "least_change_taken_as_resolved": "26%"}, "mean bond length": {"bar": "missed, with an error in a change of 2.7% among films, against a bar of 2% and 22% for predicting no change", "least_change_taken_as_resolved": "4%"}, "mean coordination number": {"bar": "missed, with an error in a change of 13% (15% among films), against a bar of 10% and 69% for predicting no change", "least_change_taken_as_resolved": "17%"}}}, "atoms_in_the_cell": {"La": 5, "O": 69, "Ta": 23, "Ti": 2}, "density_g_per_cm3": 6.98, "youngs_modulus_gpa": 80.145, "mean_coordination": 5.8, "mean_bond_length_angstrom": 2.065, "formation_energy_ev_per_atom": -3.17, "static_dielectric_constant": 16.622, "refractive_index": 2.049, "tauc_gap_ev": 4.617, "bulk_modulus_gpa": 63.961, "shear_modulus_gpa": 31.036, "electronic_dielectric_constant": 4.039, "hse06_gap_between_levels_at_gamma_ev": 4.567, "failures": [], "structure_from_the_learned_potential": {"cubic_cell_side_angstrom": 11.345, "positions_angstrom": {"La": [[7.306, 3.747, 5.894], [7.883, 4.044, 10.457], [10.503, 0.353, 5.964], [10.733, 8.427, 2.922], [2.248, 9.07, 0.254]], "O": [[5.462, 8.79, 9.764], [1.607, 11.113, 5.996], [10.426, 0.49, 10.361], [1.427, 6.892, 6.852], [6.87, 4.182, 8.245], [3.987, 7.366, 0.408], [5.962, 10.459, 7.573], [3.468, 5.262, 9.206], [5.21, 6.978, 7.737], [8.61, 9.56, 2.698], [10.999, 6.979, 4.852], [0.276, 7.302, 9.62], [1.486, 4.734, 4.923], [4.696, 10.475, 0.94], [3.951, 11.092, 4.712], [1.886, 10.353, 9.738], [6.621, 6.401, 1.343], [3.003, 2.424, 5.499], [11.172, 1.505, 2.115], [8.624, 7.26, 3.819], [8.825, 10.919, 7.937], [9.424, 4.725, 5.524], [5.31, 8.585, 5.875], [5.008, 0.249, 10.035], [8.868, 6.129, 10.257], [0.272, 9.581, 7.61], [2.033, 1.077, 3.374], [1.734, 11.209, 0.925], [0.071, 10.529, 3.889], [8.975, 2.743, 0.88], [10.99, 5.686, 0.519], [6.062, 6.991, 3.739], [9.562, 8.917, 10.06], [7.606, 10.975, 10.741], [8.516, 1.768, 6.362], [5.98, 5.81, 10.024], [10.774, 4.172, 2.704], [9.229, 0.941, 3.677], [0.533, 2.619, 0.045], [4.679, 1.272, 2.872], [6.458, 0.526, 4.844], [11.316, 2.308, 4.987], [9.751, 7.247, 7.241], [1.502, 3.241, 9.101], [3.071, 2.322, 0.195], [1.89, 3.436, 2.504], [8.367, 10.489, 5.508], [6.211, 9.547, 3.228], [5.537, 1.788, 6.644], [6.93, 1.32, 8.54], [9.007, 7.52, 1.303], [5.106, 4.911, 6.407], [1.341, 6.447, 2.826], [3.569, 6.564, 4.955], [7.915, 3.168, 3.362], [3.185, 9.355, 7.651], [5.465, 3.129, 4.174], [6.999, 0.661, 2.209], [2.216, 4.924, 0.286], [9.822, 3.12, 9.27], [6.186, 3.318, 0.931], [1.719, 8.589, 4.537], [4.611, 3.133, 9.271], [7.315, 6.292, 5.942], [6.651, 8.772, 0.699], [0.462, 0.972, 8.137], [0.163, 8.365, 0.802], [3.089, 9.761, 2.753], [3.406, 0.789, 8.0]], "Ta": [[2.838, 3.748, 10.265], [7.33, 7.859, 2.453], [9.714, 2.607, 2.514], [4.939, 8.916, 7.746], [5.695, 7.228, 11.246], [1.544, 2.935, 4.381], [1.686, 6.681, 4.927], [9.13, 10.673, 9.753], [7.908, 10.999, 3.686], [9.219, 6.495, 5.513], [1.894, 10.518, 4.249], [4.74, 10.654, 2.803], [7.28, 0.441, 6.807], [1.938, 10.991, 8.044], [1.627, 1.58, 1.398], [4.602, 1.58, 4.978], [5.185, 5.057, 8.343], [0.913, 5.032, 1.705], [11.269, 2.15, 9.659], [5.416, 6.747, 5.48], [6.37, 2.459, 2.485], [0.103, 7.767, 7.856], [10.078, 7.227, 11.093]], "Ti": [[5.896, 10.309, 10.892], [5.083, 1.434, 8.667]]}}, "structure_relaxed_by_dft": {"cubic_cell_side_angstrom": 11.294, "positions_angstrom": {"La": [[7.286, 3.724, 5.899], [7.86, 4.094, 10.412], [10.451, 0.313, 5.917], [10.678, 8.367, 2.94], [2.259, 9.027, 0.227]], "O": [[5.438, 8.717, 9.734], [1.608, 11.094, 5.944], [10.382, 0.62, 10.333], [1.499, 6.825, 6.861], [6.791, 4.086, 8.239], [3.973, 7.333, 0.454], [5.967, 10.346, 7.532], [3.387, 5.191, 9.22], [5.128, 6.902, 7.704], [8.573, 9.503, 2.641], [10.957, 7.05, 4.965], [0.287, 7.32, 9.567], [1.396, 4.711, 4.923], [4.683, 10.414, 0.942], [3.923, 11.061, 4.678], [1.802, 10.378, 9.701], [6.623, 6.335, 1.33], [2.966, 2.432, 5.485], [11.15, 1.564, 1.927], [8.598, 7.241, 3.854], [8.806, 10.869, 7.902], [9.396, 4.711, 5.518], [5.207, 8.526, 5.834], [4.946, 0.2, 9.987], [8.798, 6.193, 10.185], [0.274, 9.542, 7.525], [2.007, 1.089, 3.346], [1.771, 11.167, 0.907], [0.07, 10.472, 3.844], [8.905, 2.758, 0.871], [10.947, 5.64, 0.455], [6.051, 6.918, 3.736], [9.557, 8.971, 10.108], [7.567, 10.974, 10.725], [8.473, 1.729, 6.314], [5.933, 5.759, 9.966], [10.717, 4.173, 2.681], [9.193, 0.899, 3.573], [0.782, 2.748, 11.203], [4.615, 1.321, 2.878], [6.404, 0.484, 4.813], [11.186, 2.274, 4.854], [9.67, 7.212, 7.3], [1.541, 3.19, 8.877], [3.193, 2.293, 0.246], [1.898, 3.453, 2.504], [8.332, 10.398, 5.462], [6.198, 9.467, 3.232], [5.554, 1.758, 6.635], [6.9, 1.261, 8.536], [8.998, 7.443, 1.33], [5.054, 4.843, 6.391], [1.285, 6.448, 2.848], [3.546, 6.464, 4.876], [7.887, 3.131, 3.357], [3.134, 9.296, 7.676], [5.462, 3.13, 4.182], [6.865, 0.604, 2.193], [2.253, 4.948, 0.33], [9.815, 3.224, 9.18], [6.136, 3.336, 0.922], [1.767, 8.56, 4.556], [4.528, 3.089, 9.249], [7.266, 6.267, 5.976], [6.635, 8.715, 0.708], [0.407, 0.97, 8.038], [0.203, 8.309, 0.829], [3.103, 9.736, 2.725], [3.401, 0.77, 7.924]], "Ta": [[2.721, 3.672, 10.261], [7.313, 7.792, 2.451], [9.683, 2.587, 2.491], [4.891, 8.834, 7.72], [5.669, 7.176, 11.201], [1.506, 2.92, 4.357], [1.674, 6.635, 4.935], [9.105, 10.708, 9.738], [7.857, 10.914, 3.649], [9.161, 6.483, 5.556], [1.904, 10.451, 4.209], [4.764, 10.641, 2.804], [7.244, 0.395, 6.782], [1.908, 10.941, 7.981], [1.715, 1.591, 1.384], [4.576, 1.593, 4.981], [5.093, 4.969, 8.339], [0.91, 5.034, 1.69], [11.25, 2.208, 9.52], [5.365, 6.68, 5.469], [6.326, 2.459, 2.468], [0.117, 7.722, 7.788], [10.06, 7.23, 11.041]], "Ti": [[5.884, 10.249, 10.855], [5.053, 1.411, 8.65]]}}, "run_times": ["melt and quench on the learned potential PET-MAD-S 1.6 (with VASP's single points, to correct its pressure), 6 runs (96 to 102 atoms): 5,693 to 10,340 s each on 4 vCPUs (AMD EPYC, Intel Xeon).", "r²SCAN+rVV10 relaxation in VASP, 6 runs (96 to 102 atoms): 1,183 to 7,700 s each on 16 vCPUs (AMD EPYC, Intel Xeon).", "r²SCAN response to a field in VASP, 4 runs (99 to 102 atoms): 2,013 to 5,810 s each on 16 vCPUs (AMD EPYC, Intel Xeon).", "r²SCAN+rVV10 force constants in VASP, 4 runs (99 to 102 atoms): 722 to 1,130 s each on 16 vCPUs (AMD EPYC, Intel Xeon).", "r²SCAN+rVV10 elastic constants in VASP, 6 runs (96 to 102 atoms): 1,374 to 4,269 s each on 16 vCPUs (AMD EPYC, Intel Xeon).", "HSE06 levels in VASP, 4 runs (99 to 102 atoms): 373 to 639 s each on 16 vCPUs (AMD EPYC).", "r²SCAN optical spectrum in VASP, 4 runs (99 to 102 atoms): 1,146 to 2,631 s each on 16 vCPUs (AMD EPYC, Intel Xeon).", "r²SCAN response to a field in VASP (again, by damped steps, as the Born charges had missed their sum rule) (102 atoms): 3,913 s on 16 vCPUs (Intel Xeon)."]}